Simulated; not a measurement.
{"series": "MoCl4* + Si* → MoCl3* + SiCl* on Mo(321)", "what_changes": "the layer that covers the face", "about": "These values are gathered from the members' own records, and the series may have further members that aren't given here. A pair of members is compared in the methods that have both. The methods disagree on it if two put it in opposite orders, each by more than any stated margin, and it's otherwise too close to tell if one is within that margin. Signs are counted likewise. A percentage is null where the mean size is within the margin. Agreement between methods doesn't show that they're right.", "quantities": [{"quantity": "the top above the reactants, in eV", "methods_and_checks": ["Plane-wave PAW DFT. rev-vdW-DF2 made the structures and vibrations, from starts that learned potentials proposed, and r²SCAN+rVV10, optB88-vdW and RPBE are single points on those structures. optB88-vdW is close kin to rev-vdW-DF2, so their agreement shows little. RPBE has no dispersion, so it binds large fragments too weakly, to the slab and to each other. A star marks what is adsorbed. Energies are electronic, with no zero-point energy unless they say so. PET-MAD ran with D3 dispersion. A covered cell keeps its whole layer, and no barrier to getting through that is counted. Against 15 barriers of small molecules on Ru, Rh, Ir and NiAl, derived from measurements (three are those of functionals that match molecular beams, one of them RPBE), the mean absolute error was 0.41 eV (46% of the mean size) in rev-vdW-DF2, 0.50 (55%) in r²SCAN+rVV10, 0.35 (39%) in optB88-vdW and 0.16 (18%) in RPBE. On average rev-vdW-DF2 put the 7 from the gas 0.56 eV (77%) too low, the 5 splittings on the surface 0.29 eV (31%) too low and the 3 recombinations 0.28 eV (22%) too high. In rev-vdW-DF2, 29 differences between them of over 0.2 eV (0.87 on average) were 58% off, and 86% had the right sign. So rev-vdW-DF2 missed our pass mark (0.2 eV and 25%, with differences under 50% off and 85% right in sign). RPBE met it. Trends between faces are barely tested. No measured case had a halogen, a precursor or a large ligand, or was on Mo or a silicide. That check is of clean faces. Among spectators only two values were checked, water's binding among O on Ru and CO's barrier to burning among O on Rh (with 0.44 of a layer, against the measured 0.5), and the mean absolute error was 0.18 eV (20% of the mean size) in rev-vdW-DF2, 0.33 (37%) in r²SCAN+rVV10, 0.18 (21%) in optB88-vdW and 0.27 (30%) in RPBE. These are too few for a pass."], "members": [{"member": "none", "rev-vdW-DF2": 1.41, "r²SCAN+rVV10": 1.57, "optB88-vdW": 1.43, "RPBE": 1.31}, {"member": "Si*, 6 in the cell, or 5.4 a nm²", "note": "Its own record lists doubts.", "rev-vdW-DF2": 0.38, "r²SCAN+rVV10": 0.33, "optB88-vdW": 0.34, "RPBE": 0.2}], "agreement": {"margin": 0.05, "all methods but RPBE": {"on_each_member's_sign": {"agree": 2, "disagree": 0}, "on_each_pair's_order": {"agree": 1, "disagree": 0}}, "all methods": {"on_each_member's_sign": {"agree": 2, "disagree": 0}, "on_each_pair's_order": {"agree": 1, "disagree": 0}}, "r²SCAN+rVV10 against rev-vdW-DF2": {"on_each_member's_sign": {"agree": 2, "disagree": 0}, "on_each_pair's_order": {"agree": 1, "disagree": 0}, "mean_difference": 0.055, "mean_absolute_difference_as_percent_of_the_mean_size": 11.7, "mean_absolute_difference_in_changes_between_members_as_percent_of_their_mean_size": 20.4}, "optB88-vdW against rev-vdW-DF2": {"on_each_member's_sign": {"agree": 2, "disagree": 0}, "on_each_pair's_order": {"agree": 1, "disagree": 0}, "mean_difference": -0.01, "mean_absolute_difference_as_percent_of_the_mean_size": 3.4, "mean_absolute_difference_in_changes_between_members_as_percent_of_their_mean_size": 5.8}, "RPBE against rev-vdW-DF2": {"on_each_member's_sign": {"agree": 2, "disagree": 0}, "on_each_pair's_order": {"agree": 1, "disagree": 0}, "mean_difference": -0.14, "mean_absolute_difference_as_percent_of_the_mean_size": 15.6, "mean_absolute_difference_in_changes_between_members_as_percent_of_their_mean_size": 7.8}}}]}